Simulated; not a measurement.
{"material": "amorphous Hf₀.₇La₀.₃O₁.₃₅N₀.₃₄ on GaN", "family": "amorphous insulators on GaN and silicon carbide", "design": {"channel": "GaN", "host": "Hf", "guest": "La", "share": 0.3, "nitrogen": 0.2}, "what": "one cell of amorphous Hf₀.₇La₀.₃O₁.₃₅N₀.₃₄", "formula": "Hf26La11N13O49", "method": "Quenched from the melt with the learned potential PET-MAD, which also gave the vibrations, and relaxed with its cell in r²SCAN (our DFT code). The gap with vibrations is from one snapshot, so its difference from the gap at rest is noisy. A gap is at Γ. It passes over one filled level for every 20 anions, and up to as many empty ones that are spread over fewer than ten atoms. The optical permittivity is from r²SCAN in VASP.", "check_against_measurements": {"summary": "Barriers for holes were compared with 18 photoemission values from three groups, mostly of simple oxides on GaN. A change of insulator within one group's values was 0.63 eV off, against 1.03 eV for predicting no change, but among the metal oxides alone it was hardly better than predicting no change. Barriers for electrons failed the same check (1.6 eV off, no better than no change), and oxynitrides, the interface's own dipole and the other properties are unchecked.", "properties": {"barrier for holes": {"bar": "missed, with an error in a change of 0.63 eV, where 0.5 was allowed and predicting no change gives 1.03", "least_change_taken_as_resolved": "0.65 eV"}}, "failed": {"barrier for electrons": "an error in a change of 1.63 eV, against a bar of 0.50 and 1.60 for predicting no change"}}, "known_limit": "Against 12 measured cases on GaN and SiC, ten of this method's conduction edges were within about 0.8 eV, as often high as low. MgO's was about 3 eV too low, and that of an oxide of Al and Ti 1.5 eV too high. So a change in the barrier for electrons between insulators was no better than predicting none.", "caveats": ["By our own rule, a cell is partly crystallised if its cations' strongest Bragg peak is over half a perfect crystal's. Glassy ones have 0.15 to 0.4 of it, and some lie between.", "The hybrid's gaps of these glasses can miss those of real films by about 2 eV either way. Silica's is 9.9 eV against a measured 8.9 (Afanas'ev and Stesmans, 2000), and MgO's barriers on GaN are 2.3 eV for holes and 0.1 for electrons, against a measured 1.2 and 2.8 (Supardan and colleagues, 2019)."], "quench_ps": 14.1, "partly_crystallised": false, "density_g_cm3": 8.102, "optical_permittivity_zz": 4.571, "gap_ev": {"r2scan": 3.33, "hse06": 4.186, "dielectric_dependent_pbe0": 4.681, "dielectric_dependent_pbe0_with_vibrations": 4.461}, "cations": {"Hf": {"anions_around": 5.808, "median_bond_angstrom": 2.104}, "La": {"anions_around": 6.636, "median_bond_angstrom": 2.48}}, "largest_force_left_ev_angstrom": 0.031, "structure_from_learned_potential": {"lattice_angstrom": [[11.296, 0.0, 0.0], [0.0, 11.296, 0.0], [0.0, 0.0, 11.296]], "sites_fractional": [["Hf", 0.6652, 0.8075, 0.0922], ["O", 0.188, 0.4149, 0.0109], ["N", 0.78, 0.8595, 0.9564], ["La", 0.6275, 0.7917, 0.7898], ["Hf", 0.0443, 0.0419, 0.7061], ["Hf", 0.1404, 0.9947, 0.9681], ["La", 0.1368, 0.1308, 0.2462], ["Hf", 0.9268, 0.8718, 0.2672], ["O", 0.3482, 0.7431, 0.2027], ["N", 0.6467, 0.8533, 0.5742], ["O", 0.91, 0.3478, 0.8791], ["Hf", 0.7964, 0.3896, 0.7408], ["N", 0.7657, 0.1365, 0.9996], ["O", 0.0234, 0.8955, 0.08], ["N", 0.252, 0.0275, 0.39], ["La", 0.1934, 0.5981, 0.9134], ["Hf", 0.7677, 0.7201, 0.5477], ["N", 0.0974, 0.8247, 0.3114], ["Hf", 0.8133, 0.3298, 0.0393], ["La", 0.0745, 0.4728, 0.2076], ["O", 0.5434, 0.3441, 0.417], ["O", 0.9523, 0.6781, 0.5533], ["O", 0.0119, 0.1107, 0.8884], ["O", 0.6574, 0.4001, 0.8841], ["La", 0.3373, 0.125, 0.576], ["Hf", 0.0781, 0.284, 0.9363], ["O", 0.1704, 0.1629, 0.036], ["O", 0.7519, 0.0843, 0.4944], ["Hf", 0.0027, 0.7514, 0.7078], ["Hf", 0.5878, 0.2779, 0.261], ["Hf", 0.9447, 0.5032, 0.5098], ["O", 0.8741, 0.0758, 0.7063], ["La", 0.5298, 0.0724, 0.9342], ["O", 0.5421, 0.93, 0.0861], ["Hf", 0.1898, 0.8791, 0.4589], ["Hf", 0.1909, 0.7989, 0.1566], ["O", 0.3328, 0.7587, 0.4518], ["Hf", 0.7769, 0.094, 0.1765], ["O", 0.3721, 0.5389, 0.3789], ["N", 0.6232, 0.6265, 0.4386], ["Hf", 0.4715, 0.6771, 0.3168], ["N", 0.5165, 0.037, 0.5123], ["O", 0.8244, 0.8299, 0.4119], ["O", 0.242, 0.3589, 0.2344], ["O", 0.225, 0.8191, 0.9496], ["La", 0.8748, 0.2315, 0.4332], ["Hf", 0.3593, 0.3566, 0.0779], ["O", 0.2111, 0.0125, 0.8028], ["O", 0.5248, 0.8486, 0.3572], ["N", 0.5153, 0.4139, 0.1604], ["O", 0.1037, 0.1519, 0.5857], ["O", 0.9977, 0.8946, 0.843], ["Hf", 0.8339, 0.0204, 0.8757], ["O", 0.1035, 0.6539, 0.0892], ["O", 0.6719, 0.0112, 0.7904], ["Hf", 0.3064, 0.8529, 0.7795], ["Hf", 0.6315, 0.4728, 0.5282], ["O", 0.6191, 0.093, 0.278], ["O", 0.1929, 0.7118, 0.7296], ["O", 0.9944, 0.6539, 0.8632], ["O", 0.9843, 0.3197, 0.0969], ["N", 0.7671, 0.5379, 0.6408], ["O", 0.1104, 0.5117, 0.5945], ["O", 0.6812, 0.2862, 0.6527], ["O", 0.4899, 0.1586, 0.7287], ["O", 0.9552, 0.5651, 0.3422], ["Hf", 0.6772, 0.9502, 0.4083], ["O", 0.5943, 0.6627, 0.1861], ["Hf", 0.4677, 0.8575, 0.5401], ["Hf", 0.933, 0.7686, 0.9897], ["O", 0.5995, 0.6859, 0.9623], ["Hf", 0.1248, 0.3327, 0.6027], ["N", 0.7643, 0.272, 0.2167], ["Hf", 0.3624, 0.365, 0.3689], ["O", 0.041, 0.3535, 0.4217], ["N", 0.7662, 0.4965, 0.0748], ["O", 0.488, 0.4877, 0.6358], ["La", 0.4205, 0.0021, 0.2508], ["O", 0.787, 0.4186, 0.4343], ["O", 0.0658, 0.8956, 0.6027], ["La", 0.311, 0.5868, 0.5812], ["O", 0.4124, 0.4834, 0.9515], ["O", 0.4323, 0.7444, 0.6843], ["O", 0.308, 0.9237, 0.612], ["N", 0.9336, 0.0587, 0.2689], ["O", 0.7394, 0.9163, 0.2252], ["O", 0.9315, 0.3493, 0.6259], ["N", 0.2914, 0.333, 0.527], ["Hf", 0.6403, 0.1014, 0.6375], ["O", 0.4554, 0.9084, 0.8474], ["O", 0.8561, 0.7357, 0.1519], ["Hf", 0.5953, 0.5187, 0.0234], ["O", 0.8265, 0.7789, 0.7114], ["O", 0.2389, 0.974, 0.1294], ["La", 0.766, 0.56, 0.2676], ["O", 0.4154, 0.2378, 0.9675], ["O", 0.4114, 0.2153, 0.2482], ["La", 0.4748, 0.3546, 0.7875], ["O", 0.1592, 0.3208, 0.7795]]}, "structure_after_r2scan": {"lattice_angstrom": [[11.226, -0.098, 0.012], [-0.098, 11.705, 0.08], [0.012, 0.08, 11.13]], "sites_fractional": [["Hf", 0.6548, 0.8078, 0.1009], ["O", 0.1794, 0.4154, 0.0044], ["N", 0.7696, 0.8858, 0.9683], ["La", 0.6196, 0.8109, 0.8058], ["Hf", 0.0458, 0.0427, 0.7045], ["Hf", 0.1333, 0.9984, 0.9767], ["La", 0.1283, 0.1345, 0.2599], ["Hf", 0.9277, 0.8717, 0.2666], ["O", 0.3528, 0.7701, 0.2213], ["N", 0.6473, 0.8394, 0.5882], ["O", 0.9123, 0.344, 0.8783], ["Hf", 0.7967, 0.3849, 0.7382], ["N", 0.7733, 0.1473, 0.9956], ["O", 0.0236, 0.8815, 0.0827], ["N", 0.2504, 0.0114, 0.3879], ["La", 0.1929, 0.6044, 0.9215], ["Hf", 0.7675, 0.7138, 0.5628], ["N", 0.0919, 0.8213, 0.3151], ["Hf", 0.8199, 0.3249, 0.047], ["La", 0.0892, 0.4601, 0.2169], ["O", 0.5563, 0.3702, 0.3995], ["O", 0.9574, 0.6782, 0.5676], ["O", 0.0114, 0.1132, 0.8818], ["O", 0.6581, 0.3982, 0.866], ["La", 0.3473, 0.1198, 0.5446], ["Hf", 0.0778, 0.2826, 0.9329], ["O", 0.1572, 0.1621, 0.0422], ["O", 0.7487, 0.0827, 0.4755], ["Hf", 0.0034, 0.7598, 0.7179], ["Hf", 0.5792, 0.2721, 0.2465], ["Hf", 0.9454, 0.5134, 0.5182], ["O", 0.8734, 0.0782, 0.6954], ["La", 0.5291, 0.0864, 0.9429], ["O", 0.5262, 0.9094, 0.0696], ["Hf", 0.1863, 0.8715, 0.4639], ["Hf", 0.1929, 0.799, 0.1601], ["O", 0.3301, 0.7552, 0.467], ["Hf", 0.7673, 0.0895, 0.1694], ["O", 0.3722, 0.5427, 0.3806], ["N", 0.6256, 0.6309, 0.4479], ["Hf", 0.471, 0.6822, 0.3283], ["N", 0.5293, 0.0227, 0.5176], ["O", 0.8256, 0.8179, 0.4177], ["O", 0.2672, 0.3591, 0.2274], ["O", 0.2235, 0.8177, 0.9558], ["La", 0.8627, 0.2446, 0.4321], ["Hf", 0.3552, 0.366, 0.0576], ["O", 0.2041, 0.0083, 0.8107], ["O", 0.5236, 0.8469, 0.3717], ["N", 0.5206, 0.3923, 0.1328], ["O", 0.1205, 0.1503, 0.5923], ["O", 0.9878, 0.9016, 0.8466], ["Hf", 0.8317, 0.0328, 0.8743], ["O", 0.1414, 0.6385, 0.1136], ["O", 0.6694, 0.0255, 0.7921], ["Hf", 0.3024, 0.8594, 0.7883], ["Hf", 0.633, 0.4769, 0.5278], ["O", 0.5753, 0.1158, 0.1662], ["O", 0.1861, 0.7136, 0.7291], ["O", 0.9952, 0.6669, 0.8791], ["O", 0.9869, 0.3183, 0.1017], ["N", 0.7771, 0.5323, 0.6397], ["O", 0.1219, 0.5011, 0.5631], ["O", 0.7056, 0.2809, 0.6282], ["O", 0.4985, 0.1735, 0.7129], ["O", 0.9676, 0.5563, 0.344], ["Hf", 0.6831, 0.9321, 0.4271], ["O", 0.5876, 0.6666, 0.1966], ["Hf", 0.4643, 0.8557, 0.5528], ["Hf", 0.9139, 0.7837, 0.9838], ["O", 0.6267, 0.6771, 0.9651], ["Hf", 0.1301, 0.3258, 0.5911], ["N", 0.7618, 0.2542, 0.2279], ["Hf", 0.3726, 0.3689, 0.3789], ["O", 0.0635, 0.3038, 0.3996], ["N", 0.7642, 0.4833, 0.0804], ["O", 0.4915, 0.4894, 0.6399], ["La", 0.4211, 0.9877, 0.2458], ["O", 0.7934, 0.4326, 0.4287], ["O", 0.0611, 0.8984, 0.6057], ["La", 0.313, 0.5898, 0.5884], ["O", 0.4061, 0.4886, 0.9363], ["O", 0.4279, 0.7498, 0.7032], ["O", 0.3063, 0.9267, 0.6154], ["N", 0.932, 0.0475, 0.2559], ["O", 0.7135, 0.9251, 0.2381], ["O", 0.9427, 0.3569, 0.6176], ["N", 0.3085, 0.333, 0.5442], ["Hf", 0.6482, 0.1101, 0.6347], ["O", 0.4489, 0.932, 0.841], ["O", 0.8435, 0.7448, 0.1517], ["Hf", 0.6058, 0.505, 0.998], ["O", 0.8225, 0.7663, 0.7325], ["O", 0.2396, 0.9748, 0.127], ["La", 0.769, 0.5698, 0.2656], ["O", 0.3936, 0.24, 0.9534], ["O", 0.4179, 0.2044, 0.3277], ["La", 0.4188, 0.3438, 0.7608], ["O", 0.1678, 0.3231, 0.7743]]}, "run_times": ["r²SCAN and HSE06 on the channel's crystal in our DFT code (4 atoms): 11 s on 16 vCPUs (Intel Xeon).", "melt, quench and vibrations of the glass with PET-MAD, 6 runs (99 atoms): 1,258 to 2,766 s each on 4 vCPUs (AMD EPYC, Intel Xeon).", "r²SCAN relaxation of the glass in our DFT code, 6 runs (99 atoms): 297 to 1,242 s each on 16 vCPUs (Intel Xeon).", "levels of the glass in our DFT code, once with HSE06 and twice with dielectric-dependent PBE0, 6 runs (99 atoms): 712 to 1,100 s each on 16 vCPUs (Intel Xeon).", "melt and quench of the insulator on the channel with PET-MAD, 10 runs (283 atoms): 1,078 to 2,027 s each on 16 vCPUs (AMD EPYC, Intel Xeon).", "r²SCAN relaxation of the stack in our DFT code, 10 runs (373 atoms): 507 to 1,505 s each on 16 vCPUs (Intel Xeon)."]}